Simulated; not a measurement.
{"formula": "PrTa3O9", "space_group": "P2_1/m", "property": "electronic permittivity and Born charges", "method": {"name": "HSE06 perturbation theory, with the ions held, on the structure from r²SCAN", "program": "our DFT code", "known_error": "In our tests of HSE06 on 19 crystals without moments, the electronic permittivity was typically 2% from the measured one, and at worst 35% too low, but no tested crystal had 4f in the core."}, "notes": ["The indices and the reflectance, at normal incidence, hold well below the gap and above the vibrations, and the polarisability is by Clausius and Mossotti's relation. A single permittivity is a mean over directions, and the single index and the reflectance follow from the mean electronic permittivity. The principal indices are listed lowest first, and the birefringence is their spread.", "Tensors have x along a and y in the plane of a and b, and a Born tensor is that of the atom at its site's listed position, with a row for each direction of the field. An element's sites are numbered in the structure's order.", "The values leave out spin–orbit coupling.", "The remaining notes are on the crystal's structure and ground state.", "Pr is calculated as trivalent, with its 4f electrons held in the core, so their moment and levels are left out. Its PAW file is pslibrary's, regenerated with an added f projector that was set by agreement with VASP.", "Pr's filled 4f level can really lie above the anions' bands, and narrow the gap greatly.", "The gap in r²SCAN is usually too narrow, unless a real 4f level lies inside it.", "The ground state's values with spin–orbit coupling are our DFT code's without it, plus the changes that VASP finds in r²SCAN, since our DFT code can't add it with our PAW files that hold 4f electrons in the core."], "caution": "Some of these results are doubtful; see the notes after them.", "structure": {"cell": {"a": 5.44, "b": 7.571, "c": 8.215, "beta": 92.42}, "sites": [["Pr", "2e", 0.0331, 0.25, 0.4337], ["Ta", "2a", 0, 0, 0], ["Ta", "4f", 0.4743, 0.0072, 0.6995], ["O", "2e", 0.0831, 0.25, 0.9856], ["O", "2e", 0.3565, 0.25, 0.6623], ["O", "2e", 0.4452, 0.25, 0.3115], ["O", "4f", 0.1561, 0.5535, 0.7876], ["O", "4f", 0.2681, 0.5367, 0.4672], ["O", "4f", 0.316, 0.5476, 0.1223]], "relaxed_in": "r²SCAN", "starting_structure": "a measured one from the Crystallography Open Database"}, "values": {"electronic_permittivity": 4.51, "refractive_index": 2.12, "principal_refractive_indices": [2.06, 2.128, 2.183], "birefringence": 0.122, "reflectance_below_the_gap": 0.129, "electronic_polarisability_Å3_per_formula_unit": 21.8, "electronic_permittivity_tensor": [[4.49, 0, 0.1], [0, 4.76, 0], [0.1, 0, 4.28]], "born_charges_e": [{"site": "Pr", "mean": 4.17, "tensor": [[4.96, 0, 0.5], [0, 4.07, 0], [0.29, 0, 3.48]]}, {"site": "Ta1", "mean": 8.15, "tensor": [[7.51, -1.25, -0.81], [1.3, 9.1, 0.01], [1.43, 0.06, 7.83]]}, {"site": "Ta2", "mean": 6.69, "tensor": [[6.45, 0.19, 0.43], [-0.97, 7.24, -0.37], [-0.41, -0.11, 6.38]]}, {"site": "O1", "mean": -3.24, "tensor": [[-1.41, 0, 0.18], [0, -6.88, 0], [-0.15, 0, -1.42]]}, {"site": "O2", "mean": -2.89, "tensor": [[-1.75, 0, -0.46], [0, -5.29, 0], [-0.42, 0, -1.64]]}, {"site": "O3", "mean": -2.85, "tensor": [[-1.94, 0, 0.24], [0, -5.3, 0], [0.4, 0, -1.32]]}, {"site": "O4", "mean": -2.91, "tensor": [[-3.7, 0.28, 1.65], [0.42, -1.73, 0.34], [1.49, 0.34, -3.31]]}, {"site": "O5", "mean": -2.68, "tensor": [[-2.84, 0.23, 0.35], [0.19, -2.11, -0.32], [0.66, -0.23, -3.08]]}, {"site": "O6", "mean": -2.76, "tensor": [[-3.59, -0.1, -2.26], [0.01, -1.26, 0.11], [-2.51, 0.05, -3.44]]}]}, "ground_state": {"method": "r²SCAN", "program": "our DFT code", "energy_above_hull_meV_per_atom": 0, "magnetic_order_without_4f_moments": "none"}, "notes_on_the_results": {"notes": ["The field's k-mesh was a little too coarse. So HSE06's response is corrected by two thirds of the change that r²SCAN shows from that mesh to a converged one, since HSE06's electronic permittivity changed by about that share in our tests. Uncorrected, the mean electronic permittivity is 4.48.", "The structure's stability wasn't tested in HSE06. In r²SCAN a vibration at Γ is imaginary, at 59i cm⁻¹."]}, "run_times": {"this_property": ["Our DFT code, HSE06 single point (26 atoms, 12 k-points): 45 s on 16 vCPUs (AMD EPYC).", "Our DFT code, HSE06 DFPT permittivity and Born charges with their ground state (26 atoms, 12 k-points): 7.7 min on 16 vCPUs (AMD EPYC).", "Our DFT code, r²SCAN DFPT permittivity and Born charges with their ground state (26 atoms, 12 k-points): 94 s on 16 vCPUs (Intel Xeon).", "Our DFT code, r²SCAN DFPT permittivity and Born charges with their ground state (26 atoms, 24 k-points, 96-point k-mesh for the field's response in a reduced basis): 5.4 min on 4 vCPUs (AMD EPYC 9R45).", "Together these used 3.0 vCPU-hours."]}}